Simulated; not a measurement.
{"formula": "Fe3Pd4Cu2", "space_group": "C2/m", "property": "orbital make-up of the electronic states", "method": {"name": "r²SCAN, with Löwdin's projections of the states", "program": "our DFT code", "known_error": "In our tests on 61 crystals, our DFT code and VASP agreed within 0.05 eV on a centre and 1 point on a share nine times in ten, but another choice of orbitals often changes a share by 10 to 60% of itself, and typically moves a centre by 0.1 eV, or by 0.3 for an early metal's d and 0.7 for a metal's p."}, "notes": ["Our DFT code projects the states on free atoms' orbitals, made orthogonal by Löwdin's method, and our own script averages over energy, so counts and shares are approximate.", "A shell's centre is the mean energy of the middle 80% of its filled states, over all its element's atoms, and its marks are the means around their 10% and 90% points. Its count includes its share of the bonds, so a formally empty shell has one too.", "Energies are from the Fermi level, and states are counted down to −12 eV. A shell may have gaps between its marks, so its centre is a mean and needn't be a level. Weight in a distant band can pull a mark far out, and the centre too.", "Densities of states are of both spins, and are converged to about 5%, except beside narrow peaks and in dips. Those at the Fermi level are averaged over about 0.1 eV, so beside a steep edge they take in its tail.", "The rest of the states lies in shells that aren't named, such as most elements' outer s, or in no orbital, as between the atoms. Most metals' empty p shells aren't projected on, so their neighbours' counts and shares take in part of that weight.", "The remaining notes are on the crystal's structure and ground state.", "r²SCAN puts the magnetic metals Cr, Fe and Co too low in energy beside many of their compounds, so one that has been made can seem unstable, most of all where that element is among its competing phases.", "r²SCAN can give a metal moments that are too large, or that the real one lacks, and can choose the wrong order."], "caution": "The crystal's structure or ground state is in some doubt; see the notes after the results.", "values": {"filled_shells": {"Fe 3d": {"electrons_per_atom": 6.5, "centre_eV": -3.49, "lower_mark_eV": -5.4, "upper_mark_eV": -0.9}, "Pd 4d": {"electrons_per_atom": 9.4, "centre_eV": -3.36, "lower_mark_eV": -5.4, "upper_mark_eV": -1.4}, "Cu 3d": {"electrons_per_atom": 9.8, "centre_eV": -2.92, "lower_mark_eV": -4.4, "upper_mark_eV": -1.7}}, "states_at_the_fermi_level_per_eV_per_atom": 0.53, "mean_states_per_eV_per_atom_in_ranges_from_the_fermi_level": {"−1.5 to 0 eV": 0.76, "−0.3 to 0 eV": 0.54, "0 to 0.3 eV": 0.55, "0 to 1.5 eV": 0.82}, "shares_at_the_fermi_level_percent": {"Fe 3d": 50, "Pd 4d": 21, "Cu 3d": 4, "the rest": 26}, "states_at_the_fermi_level_per_eV_per_atom_of_its_element": {"Fe 3d": 0.8, "Pd 4d": 0.25, "Cu 3d": 0.088}}, "structure": {"cell": {"a": 13.736, "b": 2.71, "c": 8.059, "beta": 126.33}, "sites": [["Fe", "2a", 0, 0, 0], ["Fe", "4i", 0.3371, 0, 0.3404], ["Pd", "4i", 0.0082, 0, 0.68], ["Pd", "4i", 0.332, 0, 0.6797], ["Cu", "4i", 0.3245, 0, 0.9931]], "relaxed_in": "r²SCAN", "starting_structure": "a calculated one from the Alexandria database"}, "ground_state": {"method": "r²SCAN", "program": "our DFT code", "energy_above_hull_meV_per_atom": 63, "magnetic_order": "ferromagnetic"}, "notes_on_the_results": {"notes": ["Within 1.5 eV of the Fermi level the density of states, per eV and atom and averaged over about 0.1 eV, is highest (1.87) at the lower end of that range. Within 1.5 eV of the Fermi level it is lowest (0.50) at −0.45 eV.", "The remaining notes are on the crystal's structure and ground state.", "The crystal's relaxation moved far from the starting structure."]}, "run_times": {"this_property": ["Our DFT code, r²SCAN single point with density of states (9 atoms, 14×14×14 k-mesh, 25×25×25 k-mesh for the density of states, spin-polarised): 5.9 min on 16 vCPUs (AMD EPYC)."]}}